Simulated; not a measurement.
{"formula": "NbPd2Cu", "space_group": "I4/mmm", "property": "magnetic moments under pressure", "method": {"name": "r²SCAN, from cells of slightly less and more volume with the shape and atoms relaxed, at 0 K", "program": "dft", "known_error": "In our tests of r²SCAN on three strongly magnetic metals, the net moment's fall with pressure was within 12% of the measured one in two of them, but three times too small in YFe₂, and in 29 crystals whose d ln m/d ln V was 1 or more, another meta-GGA found no magnetic order in half, and typically differed by a factor of two in the rest."}, "caution": "The crystal's structure or ground state is in some doubt; see the notes after the results.", "values": {"log_moment_slope_with_log_volume": null, "hydrostatic_bulk_modulus_GPa": 204}, "structure": {"cell": {"a": 3.873, "c": 7.786}, "sites": [["Nb", "2a", 0, 0, 0], ["Pd", "4d", 0, 0.5, 0.25], ["Cu", "2b", 0, 0, 0.5]], "relaxed_in": "r²SCAN", "starting_structure": "a calculated one from the Alexandria database"}, "ground_state": {"method": "r²SCAN", "program": "dft", "energy_above_hull_meV_per_atom": 40, "magnetic_order": "ferromagnetic", "kind_of_order_is_decided_in_this_method": false}, "notes_on_the_results": {"notes": ["With 2% less and more volume (steps of 0.02 in ln V), and the shape and atoms relaxed, in the same magnetic order, the pressure changes by +4.27 and −3.87 GPa, which is a bulk modulus of 204 GPa. Each 1% of volume changes a by 0.35% and c by 0.29%.", "The moments are too weak for a slope, at 0.047 μB per atom. From the squeezed cell to the stretched one, the integral of the spin density's size is 0.033, 0.047 and 0.057 μB per atom.", "The remaining notes are on the crystal's structure and ground state.", "DFT often gives a metal weak moments that the real one lacks, so this one's may not be real."]}, "run_times": {"this_property": ["r²SCAN relaxation in a fixed cell, 5 runs (4 atoms, 3,456 k-points, spin-polarised, 1 step): 8 to 18 s each on 16 vCPUs, summing to 55 s."]}}